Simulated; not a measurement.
{"formula": "CsVP2S7", "space_group": "C2", "property": "magnetic ordering temperature, exchange couplings and magnons", "method": {"name": "r²SCAN fit to collinear orders' energies, with a classical Monte Carlo", "program": "The DFT code and UppASD 6.0.2", "known_error": "On insulators in our tests, it came within a quarter of the measured ordering temperature for 8 of 17, and was mostly too high."}, "notes": ["The couplings are from the energies of collinear orders, with the relaxed crystal held. 10 runs were made, in cells of up to 22 atoms. The k-meshes have 36 to 45 points.", "The Curie–Weiss temperature is much rougher than an ordering temperature, and can have the wrong sign where couplings compete.", "A coupling's neighbours are the number of such pairs that an atom of its first site has, on average.", "With the same couplings, quantum spins S would have mean-field and Curie–Weiss temperatures (S + 1)/S times as large as these classical ones.", "The remaining notes are on the crystal's structure and ground state.", "r²SCAN can choose the wrong magnetic order, or give one to a crystal that really has none."], "caution": "Some of these results are doubtful; see the notes after them.", "values": {"neel_temperature_K": 4.3, "mean_field_temperature_K": 12, "curie_weiss_temperature_K": -15, "model_keeps_the_order": true, "magnon_bandwidth_meV": 3.5, "fastest_magnon_speed_km_per_s": 2.5, "mean_spins_with_what_they_induce_μB": {"V": 2.0}, "chief_couplings": [{"pair": "V–V", "distance_Å": 6.49, "neighbours": 4, "spins": "opposed", "J_meV": -0.87}, {"pair": "V–V", "distance_Å": 8.65, "neighbours": 2, "spins": "parallel", "J_meV": -0.23}]}, "structure": {"cell": {"a": 8.649, "b": 9.667, "c": 6.937, "beta": 97.58}, "sites": [["Cs", "2a", 0, 0, 0], ["V", "2b", 0, 0.6051, 0.5], ["P", "4c", 0.1977, 0.2492, 0.5785], ["S", "2b", 0, 0.1166, 0.5], ["S", "4c", 0.132, 0.4215, 0.7095], ["S", "4c", 0.1614, 0.6317, 0.2326], ["S", "4c", 0.1895, 0.7666, 0.6596]], "relaxed_in": "r²SCAN", "starting_structure": "a measured one from the Crystallography Open Database"}, "ground_state": {"method": "r²SCAN", "program": "dft", "energy_above_hull_meV_per_atom": 0, "magnetic_order": "antiferromagnetic"}, "notes_on_the_results": {"notes": ["They are fitted to E = −Σ J e·e over pairs of unit vectors, so a positive J favours parallel spins. There are 4 couplings, out to 9.1 Å, which take in those of longer bonds. Of the couplings, 2 are too small to tell from none, and taken as none. The fit misses the energies by 0.03 meV per spin, where those energies span 3.5 meV per spin.", "All of one atom's couplings add up to: V +3.01 meV. In such a sum each counts as positive where it favours this order. In the model, parallel spins lie 3.5 meV per spin above this order, with the structure held.", "In the model this order is stable against every small turn, so no spiral, canting or other order lies lower.", "In one direction its order has next to no stiffness, since its layers or chains are hardly coupled or since couplings cancel, and a lone layer or chain of such spins never quite orders. So the Monte Carlo's figure is only an estimate: the temperature at which the order spreads across the finite sample that was simulated, or across one of its layers. Whether and where the real crystal orders would depend on its anisotropy and on quantum fluctuations, which are left out.", "The magnons are from linear spin-wave theory without anisotropy. The long waves' speed in the slowest direction couldn't be settled.", "The remaining notes are on the crystal's structure and ground state.", "Its volume ends 5% larger than in the measured structure from which it began, which is beyond the usual error.", "Without a U, the gap in r²SCAN of a compound with moments on an open d shell can be several times too narrow."]}, "run_times": {"this_property": ["r²SCAN single point, 10 runs (22 atoms, spin-polarised): from 12 s (36 k-points) to 27 s (40 k-points) on 16 vCPUs (AMD EPYC), summing to 3.2 min.", "UppASD, classical Heisenberg Monte Carlo temperature scan with the model's ground state and spin waves (2 spins and 6 couplings per cell, supercells of some thousands of spins): 44 s on 16 vCPUs (AMD EPYC).", "Together these used 64 vCPU-minutes."]}}